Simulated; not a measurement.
{"formula": "Rb6HgSe4", "space_group": "P6_3mc", "property": "surface energy and band edges", "of": {"face": "(1 0 -1 0)", "termination": "2 Rb, with Se at 0.83 Å beneath it as cut"}, "method": {"name": "r²SCAN+rVV10 on a slab, with HSE06 for the band edges that are marked so", "program": "dft", "known_error": "In our tests on ten faces, ionisation energies were on average 0.4 eV off in HSE06 and 0.8 in r²SCAN, and up to 1.1 and 1.7 too low (MgO), and seven faces' affinities 0.3 and 0.4 eV off on average, and up to 0.9 and 1.2; the surface energy is untested."}, "notes": ["The band edges are the crystal's own, and leave out the face's states in the gap.", "The cut breaks 16.1 Rb–Se (3.43 to 3.96 Å) and 2.3 Hg–Se (2.73 Å) bonds per nm², for the two new faces together.", "The slab is bare and stoichiometric. A learned potential (PET-OMat) chose its cut and starting positions, from which r²SCAN+rVV10 relaxed it, with its middle held. A reconstruction may have been missed.", "The values leave out spin–orbit coupling.", "The remaining notes are on the crystal's structure and ground state.", "The gap in r²SCAN+rVV10 is typically 20 to 30% too narrow, by our tests."], "structure": {"cell": {"a": 10.73, "c": 8.102}, "sites": [["Rb", "6c", 0.1494, 0.8506, 0], ["Rb", "6c", 0.4756, 0.5244, 0.3185], ["Hg", "2b", "1/3", "2/3", 0.6949], ["Se", "2b", "1/3", "2/3", 0.0345], ["Se", "6c", 0.1931, 0.8069, 0.595]], "relaxed_in": "r²SCAN+rVV10", "starting_structure": "a calculated one from the Materials Project", "slab": {"atoms": 66, "thickness_A": 27.9, "surface_cell": {"a": 8.1, "b": 10.73, "gamma": 90.0}}}, "values": {"surface_energy_J_per_m2": 0.4, "ionisation_energy_eV": 3.45, "electron_affinity_eV": 1.82, "ionisation_energy_hse06_eV": 3.76, "electron_affinity_hse06_eV": 1.57, "gap_at_face_eV": 1.23, "filled_surface_states_above_valence_top_eV": 0.4, "tensile_surface_stress_averaged_over_directions_N_per_m": 0.0, "outer_atoms_move_out_from_slab_middle_A": {"Rb": -0.07}}, "ground_state": {"method": "r²SCAN+rVV10", "program": "dft", "energy_above_hull_meV_per_atom": 0, "magnetic_order": "none"}, "notes_on_the_results": {"notes": ["Another cut of this face gives 0.28 J/m²."]}, "run_times": {"this_property": ["The learned potential PET-OMat, first guess at the structure, which DFT may not use (22 atoms): 9 s on 4 vCPUs (Intel Xeon).", "The learned potential PET-OMat, screening and relaxations of candidate slabs, 4 runs (at most 128 atoms): from 77 s (1 face) to 5.5 min (12 faces) on 16 vCPUs (Intel Xeon), summing to 10 min.", "r²SCAN+rVV10 relaxation in a fixed cell, 8 runs (cell with vacuum): from 24 s (44 atoms, 2 k-points, 4 steps) to 5.8 min (132 atoms, 4 k-points, 7 steps) on 16 vCPUs, summing to 13 min.", "r²SCAN+rVV10 single point, 22 runs: from 16 s (44 atoms, 4 k-points, cell with vacuum) to 7.8 min (132 atoms, 15 k-points, cell with vacuum) on 16 vCPUs, summing to 36 min.", "r²SCAN+rVV10 single point, 3 runs (22 atoms): from 42 s (16 k-points) to 70 s (30 k-points) on 4 vCPUs (Intel Xeon), summing to 2.7 min.", "r²SCAN+rVV10 single point with band energies, 4 runs (6 k-points, cell with vacuum): from 1.8 min (66 atoms, bands at 10 k-points) to 7.1 min (132 atoms, bands at 10 k-points) on 16 vCPUs (AMD EPYC), summing to 13 min.", "r²SCAN+rVV10 single point with band energies, 2 runs (22 atoms, bands at 1 k-point): 24 s (12 k-points) and 39 s (3×3×3 k-mesh) on 4 vCPUs (Intel Xeon).", "HSE06 single point (22 atoms, 3×3×3 k-mesh): 37 s on 32 vCPUs (Intel Xeon).", "HSE06 single point, 4 runs (cell with vacuum): from 79 s (44 atoms, 2 k-points) to 8.8 min (88 atoms, 2 k-points) on 16 vCPUs, summing to 15 min.", "Together these used 24 vCPU-hours.", "These runs were for 6 cuts of its faces together."]}}